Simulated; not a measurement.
{"title": "NH₂(g) + H* → NH₃(g), at a surface Si atom on H-covered 4H-SiC(0001)", "sort": "abstraction by a radical", "process": "epitaxy on 4H-SiC from the vapour, or its doping, pretreatment or contamination", "equation": "NH₂(g) + H* → NH₃(g)", "surface": "H-covered 4H-SiC(0001): the face that ends in Si. Each dangling bond bears H. The site is a surface Si atom. In the equation, * marks a group on the surface.", "molecules": ["the amino radical"], "series": [{"series": "abstraction by a radical, as the reaction changes (crystal: 4H-SiC; face: (0001); cover of the other sites: H; at a surface Si atom)", "what_changes": "the reaction", "here": "NH₂(g) + H* → NH₃(g)"}, {"series": "abstraction by a radical, as the crystal changes (reaction: NH₂(g) + H* → NH₃(g); face: (0001); cover of the other sites: H)", "what_changes": "the crystal", "here": "4H-SiC, at a surface Si atom"}, {"series": "abstraction by a radical, as the face changes (reaction: NH₂(g) + H* → NH₃(g); crystal: 4H-SiC; cover of the other sites: H)", "what_changes": "the face", "here": "(0001), at a surface Si atom"}], "method": {"slab": "The slab has 8 atomic layers, and was built at the bulk's r²SCAN+rVV10 lattice constants. Its lowest two layers are held, as is the underside's ending of H. The top's reconstruction and cover were chosen, and weren't tested against others. For this record DFT relaxed all but the 36 held atoms of the slab's 120 (Si₄₈C₄₈H₂₄), in a periodic cell of 10.65 by 10.65 Å at 120° (0.98 nm²) that is 27.5 Å high. Any DFT that went into making the slab beforehand, as for its lattice constants, was done in our DFT code, another plane-wave PAW code.", "dft": "Plane-wave PAW DFT in VASP 6.6.1, with a cutoff of 500 eV, a 2×2 mesh of k-points shifted from Γ by 0.5 and 0.5 of a step, Gaussian smearing of 0.02 eV and a dipole correction. Each gas is one molecule in a box, at the same cutoff. The PAW datasets are VASP's C_GW_new, H_GW, N_GW_new and Si, whose projectors are applied in real space on slabs. Structures were converged on r²SCAN+rVV10's own forces, to 0.03 eV/Å unless a doubt says otherwise, by our optimiser, in which a learned potential only chooses the next point. Each energy is then a single point from a fresh start, with its total moment held at a whole number. Where a closed shell on a slab had orbitals that polarise easily, or a narrow gap, a start with opposed moments was tried too, and a triplet if that won, if the gap was narrow or, in r²SCAN+rVV10, if one atom had filled and empty levels close together. A molecule with a small gap was tried at other total moments. Other methods began from r²SCAN+rVV10's moments, and on a slab kept an open shell's total. The lowest state is given, and that search can miss a lower one. The values in HSE06-D3(BJ), rev-vdW-DF2 and RPBE are such single points on r²SCAN+rVV10's structures, and not those methods' own minima or saddles. RPBE has no dispersion term, so can put a state that dispersion binds, as it does a large adsorbed molecule, far too high. Short launches in RPBE start each run, seed its spins, and print the charges of r²SCAN+rVV10's orbitals, which they then hold still. Their energies and forces, of which VASP can warn, aren't used.", "search": "Paths were searched with the potential PET-MAD (PET-MAD-S 1.6, learned from r²SCAN without spin), with D3(BJ) added. From 1 choice of reacting atoms it relaxed 80 poses with the bonds half made, tried to climb from 7 of them to saddles, and drove the bonds from 10 other starts, and found 10 paths, repeats included. One of the lowest paths was then tried in DFT. Each saddle has a negative curvature in DFT, and was followed down on both sides. A lower path, or another reaction altogether, may exist. Any barrier between the gas and the path's start wasn't searched for in DFT.", "clusters": "A value “on a cluster” is the slab's in HSE06-D3(BJ), plus the named method's less HSE06-D3(BJ)'s on C3H12NSi, which is cut from each structure around the reacting atoms, with H on its 9 cut bonds. A gas is its own cluster. Those runs are PySCF's, all-electron and scalar-relativistic (X2C), with density fitting and no counterpoise correction. The functionals are in x2c-TZVPPall with added diffuse functions, and the VV10 and rVV10 terms are evaluated on densities that were converged without them. CCSD(T) is on restricted Hartree–Fock orbitals in x2c-TZVPPall, with a frozen core, and without the empty natural orbitals that MP2 and HSE06 hardly fill. MP2 adds those orbitals and the step to x2c-QZVPPall with diffuse functions, without extrapolating. Whatever the cluster leaves out, such as most of a molecule's binding by dispersion, stays the hybrid's. As a test of the cut, the change from r²SCAN+rVV10 to HSE06-D3(BJ) in the reaction energy differs by 0.05 eV between cluster and slab, or 5% of that value. In six other cases, ωB97M-V's values on a cluster lay a mean 0.07 eV (6%) from its values on the whole slab in our DFT code, mostly binding more, and 0.19 eV (25%) for one adsorption.", "zero_point_terms": "They are harmonic, from the vibrations of 8 atoms at and around the reacting bonds, with all the others held. Each is for r²SCAN+rVV10's own states, and needn't suit a method whose value is between others. DFT's are from central differences of 0.03 Å, which soften the turning of an X–H, so that a free H₂'s or HF's reads up to about 200i cm⁻¹. "}, "known_errors": ["This sort of step missed our check against measurements. Against 3 measured activation energies for an H atom to take hydrogen from silicon or diamond, with zero-point terms added and the lowest of our mechanisms for each, r²SCAN+rVV10 was off by 0.15 eV on average (131% of their mean size), and too low in each. Most of that error is diamond's, as silicon has almost no barrier. These checks, and any counts of repeated searches, are from calculations in our DFT code, another code. On our DFT code's structures for 81 cases, VASP's barriers and energies differed from that code's by a mean 0.016 eV in r²SCAN+rVV10 (1.4% of their mean size), by 0.009 eV or less in HSE06-D3(BJ) and RPBE (under 1%), and by 0.031 eV in rev-vdW-DF2 (3%). In the 38 quickest of 64 cases that were repeated whole, r²SCAN+rVV10's values differed by a median 0.013 eV (1%). But three of those searches ended with another path or site, and had values up to fourfold, or 1.5 eV, apart.", "In 94 random steps of this kind, a second search with two to four times the tries found a path more than 0.1 eV lower, or one with no barrier, in 6, where barriers averaged 1.0 eV. Six slower ones hadn't ended, and neither search can find a mechanism that wasn't among its routes.", "In our DFT code, a finer k-mesh moved barriers and reaction energies by under 0.01 eV on average (under 1%), and by 0.17 eV at most.", "Energies are electronic ones, extrapolated to no smearing, with no zero-point, thermal or entropy terms and no spin–orbit coupling. They hold for this slab and coverage, and the slab's size wasn't varied for this case."], "reacting_bonds": {"site_and_mechanism": "the radical bonds to the H atom", "bonds_to_form": ["N121–H119"], "bonds_to_break": ["Si5–H119"]}, "outcome": "One saddle was found on the path. The path's largest rise is from the path's end to the products apart.", "values": [{"quantity": "barrier", "definition": "The energy of the saddle less that of the path's start.", "eV": {"r²SCAN+rVV10": 0.02, "CCSD(T) on a cluster": 0.16, "HSE06-D3(BJ)": 0.03, "rev-vdW-DF2": -0.07, "RPBE": 0.02, "ωB97M-V on a cluster": 0.14}, "agreement": "The slab's 3 methods with dispersion lie on both sides of zero, and span 0.10 eV.", "zero_point_term_to_add_eV": {"r²SCAN+rVV10": 0.0}}, {"quantity": "saddle's energy from the gas", "definition": "The energy of the saddle less that of the reactants apart. It's negative where the saddle lies below the gas's level.", "eV": {"r²SCAN+rVV10": -0.11, "CCSD(T) on a cluster": 0.07, "HSE06-D3(BJ)": -0.1, "rev-vdW-DF2": -0.22, "RPBE": 0.05, "ωB97M-V on a cluster": 0.03}, "agreement": "The slab's 3 methods with dispersion agree on the sign, and span 0.12 eV, or 109% of r²SCAN+rVV10's value. RPBE, without dispersion, has the opposite sign to r²SCAN+rVV10. CCSD(T) on a cluster has the opposite sign to r²SCAN+rVV10.", "zero_point_term_to_add_eV": {"r²SCAN+rVV10": 0.04}}, {"quantity": "reverse barrier", "definition": "The energy of the saddle less that of the path's end.", "eV": {"r²SCAN+rVV10": 0.91, "CCSD(T) on a cluster": 0.95, "HSE06-D3(BJ)": 0.96, "rev-vdW-DF2": 0.95, "RPBE": 1.05, "ωB97M-V on a cluster": 0.91}, "agreement": "The slab's 3 methods with dispersion span 0.05 eV, or 5% of r²SCAN+rVV10's value.", "zero_point_term_to_add_eV": {"r²SCAN+rVV10": -0.15}}, {"quantity": "largest rise", "definition": "Each method's own largest rise from one state to a later one, between the reactants and the products, among the states that it calculated. In r²SCAN+rVV10 it's from the path's end to the products apart.", "eV": {"r²SCAN+rVV10": 0.13, "CCSD(T) on a cluster": 0.16, "HSE06-D3(BJ)": 0.15, "rev-vdW-DF2": 0.14, "RPBE": 0.05, "ωB97M-V on a cluster": 0.14}, "agreement": "The slab's 3 methods with dispersion span 0.02 eV, or 15% of r²SCAN+rVV10's value.", "zero_point_term_to_add_eV": {"r²SCAN+rVV10": -0.02}}, {"quantity": "adsorption energy", "definition": "The energy of the path's start less that of the reactants apart. It's negative where the gas binds, before it reacts. Only places near the reacting sites were searched.", "eV": {"r²SCAN+rVV10": -0.13, "CCSD(T) on a cluster": -0.09, "HSE06-D3(BJ)": -0.14, "rev-vdW-DF2": -0.15, "RPBE": 0.03, "ωB97M-V on a cluster": -0.11}, "agreement": "The slab's 3 methods with dispersion agree on the sign, and span 0.02 eV, or 15% of r²SCAN+rVV10's value.", "zero_point_term_to_add_eV": {"r²SCAN+rVV10": 0.04}}, {"quantity": "reaction energy", "definition": "The energy of the products apart less that of the reactants apart. It's negative where the step releases energy. The surface after was relaxed from this path's end, and may not be in its lowest form.", "eV": {"r²SCAN+rVV10": -0.88, "CCSD(T) on a cluster": -0.77, "HSE06-D3(BJ)": -0.91, "rev-vdW-DF2": -1.02, "RPBE": -1.04, "ωB97M-V on a cluster": -0.77}, "agreement": "The slab's 3 methods with dispersion agree on the sign, and span 0.14 eV, or 16% of r²SCAN+rVV10's value. RPBE, without dispersion, has the same sign as r²SCAN+rVV10.", "zero_point_term_to_add_eV": {"r²SCAN+rVV10": 0.17}}, {"quantity": "reaction energy before anything leaves", "definition": "The energy of the path's end less that of the reactants apart.", "eV": {"r²SCAN+rVV10": -1.01, "CCSD(T) on a cluster": -0.88, "HSE06-D3(BJ)": -1.06, "rev-vdW-DF2": -1.16, "RPBE": -1.0, "ωB97M-V on a cluster": -0.88}, "agreement": "The slab's 3 methods with dispersion agree on the sign, and span 0.15 eV, or 15% of r²SCAN+rVV10's value. RPBE, without dispersion, has the same sign as r²SCAN+rVV10.", "zero_point_term_to_add_eV": {"r²SCAN+rVV10": 0.19}}, {"quantity": "desorption energy of what leaves", "definition": "The energy of the products apart less that of the path's end. It includes the surface's relaxation afterwards, and no barrier to it was searched for.", "eV": {"r²SCAN+rVV10": 0.13, "CCSD(T) on a cluster": 0.1, "HSE06-D3(BJ)": 0.15, "rev-vdW-DF2": 0.14, "RPBE": -0.04, "ωB97M-V on a cluster": 0.11}, "agreement": "The slab's 3 methods with dispersion agree on the sign, and span 0.02 eV, or 15% of r²SCAN+rVV10's value. RPBE, without dispersion, has the opposite sign to r²SCAN+rVV10.", "zero_point_term_to_add_eV": {"r²SCAN+rVV10": -0.02}}], "rate_constants": {"about": "log₁₀ of rates in s⁻¹ over one saddle at one site, by harmonic transition-state theory. Each takes its method's energies, and r²SCAN+rVV10's quantum vibrations of the atoms that the zero-point terms cover, with those under 50 cm⁻¹ raised to that. The spread is that of the methods with dispersion. It isn't the whole error, since tunnelling, other paths, anharmonic motion and the other atoms' entropy are left out. None is given where a barrier is too low for the theory, or from a molecule that the method binds by under 3kT. They haven't been checked against measurements, and aren't rates of growth or etching.", "tables": [{"of": "From the gas over the saddle. It's for a free site and an ideal gas at 1 Torr, and holds while adsorbed molecules mostly desorb again. None is given where they would mostly fill the site.", "rates": [{"celsius": 1100, "log10_per_second": {"r²SCAN+rVV10": 4.3, "CCSD(T) on a cluster": 3.7, "HSE06-D3(BJ)": 4.3, "rev-vdW-DF2": 4.7, "RPBE": 3.8, "ωB97M-V on a cluster": 3.8}, "spread_in_decades": 1.0}, {"celsius": 1350, "log10_per_second": {"r²SCAN+rVV10": 4.4, "CCSD(T) on a cluster": 3.9, "HSE06-D3(BJ)": 4.4, "rev-vdW-DF2": 4.8, "RPBE": 3.9, "ωB97M-V on a cluster": 4.0}, "spread_in_decades": 0.9}, {"celsius": 1600, "log10_per_second": {"r²SCAN+rVV10": 4.5, "CCSD(T) on a cluster": 4.0, "HSE06-D3(BJ)": 4.5, "rev-vdW-DF2": 4.8, "RPBE": 4.1, "ωB97M-V on a cluster": 4.1}, "spread_in_decades": 0.8}]}]}, "notes": ["Where two minima follow each other on the path, the saddle between them wasn't located. They can differ in conformation or in bonding.", "In the potential, 10 of the 10 paths that were found reached the product with no saddle.", "HSE06-D3(BJ)'s exact exchange is on VASP's coarser grid (PRECFOCK = Fast). "], "states": {"about": "All of these are r²SCAN+rVV10's, unless a key names another method. An atom's number is its place in the cell, and a bonded neighbour is any atom within about 1.3 times the sum of the covalent radii, which at a saddle can be a mere contact. Energies count from the surface before the step, with any arriving gas far away. An imaginary wavenumber is from DFT's curvature along a direction that the optimiser's model gave, so its size is roughly a lower limit. Stiff vibrations are the harmonic ones above 1300 cm⁻¹, of the atoms around the reacting bonds alone. An atom's moment is that within its Voronoi cell. A slab's gap and edges are those of the whole thin slab at its k-points, surface states and underside included, so they aren't the material's own. Those points omit Γ, so they can overstate even the slab's gap, and serve only to compare states. Where a molecule has no bound empty level, its LUMO is a state of its box. The dipole is the whole cell's, and is positive where its positive end is on top. Bader's charges are from VASP's smooth valence density, in basins that critic2 found, and in tests lay up to 0.23 e from those of our DFT code (about 6% of Si's, and 10% of H's). ", "in_order": [{"state": "the surface before the step", "is": "a minimum", "lengths_Å": {"Si5–H119": 1.49}, "stiff_vibrations_per_cm": [2172], "bonded_neighbours_Å": {"Si5": "H119 1.49, C18 1.88, C19 1.88, C15 1.88", "H119": "Si5 1.49"}, "bader_charges_e": {"Si5": 2.72, "H119": -0.65}, "gap_eV": {"r²SCAN+rVV10": 3.15, "HSE06-D3(BJ)": 3.75}, "band_edges_from_the_vacuum_eV": {"r²SCAN+rVV10": {"highest_filled": -6.17, "lowest_empty": -3.02}, "HSE06-D3(BJ)": {"highest_filled": -6.55, "lowest_empty": -2.79}}, "dipole_e_Å": -0.98}, {"state": "the arriving gas", "is": "a molecule of NH₂", "stiff_vibrations_per_cm": [1528, 3344, 3433], "bonded_neighbours_Å": {"N121": "H122 1.03, H123 1.03"}, "bader_charges_e": {"N121": -0.79}, "moments_muB": {"molecule": 1.0, "N121": 0.86}, "homo_lumo_gap_eV": {"r²SCAN+rVV10": 3.94, "HSE06-D3(BJ)": 5.16}}, {"state": "the path's start", "is": "a minimum", "energy_eV": -0.13, "lengths_Å": {"N121–H119": 2.27, "Si5–H119": 1.5}, "stiff_vibrations_per_cm": [1521, 2115, 3337, 3427], "bonded_neighbours_Å": {"Si5": "H119 1.50, C19 1.88, C18 1.88, C15 1.88", "H119": "Si5 1.50", "N121": "H122 1.03, H123 1.03"}, "bader_charges_e": {"Si5": 2.71, "H119": -0.63, "N121": -0.81, "sum over the atoms from the gas": -0.03}, "moments_muB": {"cell": 1.0, "N121": 0.82}, "gap_eV": {"r²SCAN+rVV10": 2.57, "HSE06-D3(BJ)": 3.32}, "dipole_e_Å": -1.01}, {"state": "intermediate 1", "is": "a minimum", "energy_eV": -0.12, "lengths_Å": {"N121–H119": 2.3, "Si5–H119": 1.49}}, {"state": "the saddle", "is": "a saddle", "energy_eV": -0.11, "lengths_Å": {"N121–H119": 1.68, "Si5–H119": 1.55}, "angles_deg": {"Si5–H119–N121": 174}, "stiff_vibrations_per_cm": [1343, 1517, 3343, 3435], "bonded_neighbours_Å": {"Si5": "H119 1.55, C19 1.88, C15 1.88, C18 1.88", "H119": "Si5 1.55", "N121": "H123 1.03, H122 1.03"}, "bader_charges_e": {"Si5": 2.63, "H119": -0.49, "N121": -0.88}, "moments_muB": {"cell": 1.0, "N121": 0.67}, "gap_eV": {"r²SCAN+rVV10": 2.57, "HSE06-D3(BJ)": 3.34}, "dipole_e_Å": -1.06}, {"state": "the path's end", "is": "a minimum", "energy_eV": -1.01, "lengths_Å": {"N121–H119": 1.02, "Si5–H119": 2.84}, "stiff_vibrations_per_cm": [1649, 1653, 3392, 3515, 3559], "bonded_neighbours_Å": {"Si5": "C19 1.88, C15 1.88, C18 1.88", "H119": "N121 1.02", "N121": "H122 1.02, H123 1.02, H119 1.02"}, "bader_charges_e": {"Si5": 2.06, "H119": 0.4, "N121": -1.22}, "moments_muB": {"cell": 1.0, "Si5": 0.54}, "gap_eV": {"r²SCAN+rVV10": 1.66, "HSE06-D3(BJ)": 2.13}, "dipole_e_Å": -1.2}, {"state": "the surface after the step", "is": "a minimum", "bonded_neighbours_Å": {"Si5": "C15 1.88, C19 1.88, C18 1.88"}, "bader_charges_e": {"Si5": 2.05}, "moments_muB": {"cell": 1.0, "Si5": 0.64}, "gap_eV": {"r²SCAN+rVV10": 1.74, "HSE06-D3(BJ)": 2.21}, "band_edges_from_the_vacuum_eV": {"r²SCAN+rVV10": {"highest_filled": -5.32, "lowest_empty": -3.58}, "HSE06-D3(BJ)": {"highest_filled": -5.59, "lowest_empty": -3.38}}, "dipole_e_Å": -1.0}, {"state": "the leaving gas", "is": "a molecule of NH₃", "lengths_Å": {"N121–H119": 1.01}, "stiff_vibrations_per_cm": [1661, 1664, 3449, 3570, 3574], "bonded_neighbours_Å": {"H119": "N121 1.01", "N121": "H119 1.01, H122 1.01, H123 1.01"}, "bader_charges_e": {"H119": 0.41, "N121": -1.21}, "homo_lumo_gap_eV": {"r²SCAN+rVV10": 6.2, "HSE06-D3(BJ)": 6.75}}]}, "structures": {"about": "Positions in Å of the reacting groups and the atoms that hold them, with the vacuum along +z. The slab is periodic in its plane, so two bonded atoms may be printed a cell apart. The minima and saddles are r²SCAN+rVV10's.", "the path's start": "Si5 1.78 3.08 15.24; C15 0.89 1.54 14.62; C18 3.55 3.07 14.62; C19 0.89 4.61 14.62; H119 1.77 3.07 16.73; N121 1.17 2.60 18.87; H122 1.18 1.60 18.61; H123 2.16 2.78 19.11", "the saddle": "Si5 1.78 3.08 15.24; C15 0.89 1.54 14.62; C18 3.55 3.07 14.62; C19 0.89 4.61 14.62; H119 1.77 3.10 16.79; N121 1.91 3.04 18.46; H122 1.83 2.02 18.51; H123 2.93 3.19 18.45", "the path's end": "Si5 1.77 3.08 15.21; C15 0.88 1.53 14.62; C18 3.56 3.07 14.63; C19 0.88 4.62 14.62; H119 1.83 2.89 18.05; N121 2.25 2.63 18.94; H122 2.46 1.64 18.88; H123 3.15 3.11 18.97"}, "run_times": ["relaxations with the learned potential PET-MAD and D3(BJ) (120 atoms): 29 s on 8 vCPUs (AMD EPYC).", "search for the step's paths with the learned potential PET-MAD and D3(BJ) (123 atoms): 755 s on 16 vCPUs (Intel Xeon).", "single points of a molecule or a capped cluster in HSE06-D3(BJ), ωB97M-V, r²SCAN+rVV10, in a triple-zeta basis, in PySCF, 7 runs (3 to 17 atoms): 12 to 199 s each on 8 vCPUs (AMD EPYC, Intel Xeon).", "CCSD(T) of a molecule or a capped cluster in a triple-zeta basis, with MP2 in a quadruple-zeta one, in PySCF, 3 runs (3 to 14 atoms): 8 to 46 s each on 8 vCPUs (AMD EPYC).", "CCSD(T) of a molecule or a capped cluster in a triple-zeta basis, with MP2 in a quadruple-zeta one, in PySCF, 4 runs (13 to 17 atoms): 159 to 667 s each on 16 vCPUs (AMD EPYC)."]}